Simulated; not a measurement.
{"formula": "PbGaO(BO3)", "space_group": "Pnma", "property": "surface energy and band edges", "of": {"face": "(1 0 0)", "termination": "O (out of 3 O), with B at 0.72 Å, 2 O (out of 3 O) at 1.09 Å and O at 1.60 Å beneath it as cut"}, "method": {"name": "r²SCAN on a slab, with HSE06 for the band edges that are marked so", "program": "dft", "known_error": "In our tests on ten faces, ionisation energies were on average 0.4 eV off in HSE06 and 0.8 in r²SCAN, and up to 1.1 and 1.7 too low (MgO), and seven faces' affinities 0.3 and 0.4 eV off on average, and up to 0.9 and 1.2; the surface energy is untested."}, "notes": ["The band edges are the crystal's own, and leave out the face's states in the gap.", "The cut isn't flat, but goes round some atoms.", "The cut breaks 8.2 Ga–O (2.08 Å) and 4.1 Pb–O (2.36 Å) bonds per nm², for the two new faces together.", "The slab is bare and stoichiometric. A learned potential (PET-OMat) chose its cut and starting positions, from which r²SCAN relaxed it, with its middle held. A reconstruction may have been missed.", "The remaining notes are on the crystal's structure and ground state.", "The gap in r²SCAN is typically 20 to 30% too narrow, by our tests.", "With spin–orbit coupling a gap in r²SCAN is usually too narrow, so it needn't be nearer the real one than the gap without."], "structure": {"cell": {"a": 7.093, "b": 5.902, "c": 8.223}, "sites": [["Pb", "4c", 0.0692, 0.25, 0.3599], ["Ga", "4a", 0, 0, 0], ["B", "4c", 0.2761, 0.25, 0.7634], ["O", "4c", 0.1748, 0.25, 0.9063], ["O", "4c", 0.4004, 0.25, 0.3845], ["O", "8d", 0.1716, 0.5474, 0.1924]], "relaxed_in": "r²SCAN", "starting_structure": "a measured one from the Crystallography Open Database", "slab": {"atoms": 84, "thickness_A": 21.3, "surface_cell": {"a": 5.9, "b": 8.22, "gamma": 90.0}}}, "values": {"surface_energy_J_per_m2": 0.88, "ionisation_energy_eV": 7.29, "electron_affinity_eV": 3.57, "ionisation_energy_hse06_eV": 7.75, "electron_affinity_hse06_eV": 3.4, "gap_at_face_eV": 3.04, "filled_surface_states_above_valence_top_eV": 0.68, "tensile_surface_stress_averaged_over_directions_N_per_m": -0.8, "outer_atoms_move_out_from_slab_middle_A": {"O": -0.79}}, "ground_state": {"method": "r²SCAN", "program": "dft", "energy_above_hull_meV_per_atom": 0, "magnetic_order": "none"}, "notes_on_the_results": {"notes": ["The values leave out spin–orbit coupling, which takes the crystal's gap from 3.72 to 3.51 eV, and can move both band edges."]}, "run_times": {"this_property": ["The learned potential PET-OMat, first guess at the structure, which DFT may not use (28 atoms): 11 s on 4 vCPUs (AMD EPYC).", "The learned potential PET-OMat, screening and relaxations of candidate slabs, 3 runs (at most 128 atoms): from 2.6 min (1 face) to 13 min (12 faces) on 16 vCPUs (AMD EPYC), summing to 19 min.", "r²SCAN relaxation in a fixed cell (56 atoms, 6 k-points, cell with vacuum, 9 steps): 1.7 min on 4 vCPUs (Intel Xeon 6975P-C).", "r²SCAN relaxation in a fixed cell, 5 runs (cell with vacuum): from 38 s (56 atoms, 6 k-points, 8 steps) to 68 s (84 atoms, 9 k-points, 8 steps) on 16 vCPUs (Intel Xeon), summing to 4.6 min.", "r²SCAN single point, 7 runs (cell with vacuum): from 16 s (56 atoms, 6 k-points) to 59 s (84 atoms, 12 k-points) on 16 vCPUs (Intel Xeon), summing to 3.8 min.", "r²SCAN single point, 5 runs: from 19 s (28 atoms, 36 k-points) to 69 s (56 atoms, 6 k-points, cell with vacuum) on 4 vCPUs (Intel Xeon), summing to 3.4 min.", "r²SCAN single point with band energies, 3 runs (84 atoms, cell with vacuum): from 62 s (8 k-points, bands at 18 k-points) to 83 s (12 k-points, bands at 22 k-points) on 16 vCPUs (Intel Xeon), summing to 3.8 min.", "r²SCAN single point with band energies, 2 runs (28 atoms, bands at 1 k-point): 20 s (16 k-points) and 22 s (24 k-points) on 4 vCPUs (Intel Xeon).", "HSE06 single point with band energies (28 atoms, 16 k-points, bands at 2 k-points): 28 s on 16 vCPUs (AMD EPYC).", "HSE06 single point, 3 runs (56 atoms, 6 k-points, cell with vacuum): 2.1 to 2.8 min each on 16 vCPUs (Intel Xeon), summing to 7.2 min.", "Together these used 11 vCPU-hours.", "These runs were for 3 cuts of its faces together."]}}